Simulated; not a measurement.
{"formula": "Ca2PtH4", "space_group": "Pmmn", "property": "effective masses", "method": {"name": "r²SCAN without spin–orbit coupling or phonons, as the bare bands' conductivity masses, averaged over each edge's carriers at 300 K", "program": "The DFT code and BoltzTraP2 26.3.1", "known_error": "In our tests against HSE06 with spin–orbit coupling, r²SCAN's mean masses were 8% off for the electrons of 12 semiconductors and 13% off for the holes of nine, which were mostly too light."}, "notes": ["A carrier's mass is the harmonic mean over directions.", "The distance to the next band is the least at one k-point, among the states within 0.1 eV of the edge.", "Spin–orbit coupling on its heavy atoms can change the masses markedly.", "Spin–orbit coupling splits a degenerate valence top, and can make the holes' density-of-states mass lighter.", "Coordinates of k are in the reciprocal axes of the conventional cell.", "The remaining notes are on the crystal's structure and ground state.", "The gap in r²SCAN is typically 20 to 30% too narrow, by our tests."], "caution": "Some of these results are doubtful; see the notes after them.", "values": {"electron_mass_mₑ": 0.66, "electron_masses_by_direction_mₑ": {"along a": 0.54, "along b": 0.56, "along c": 1.1}, "electron_density_of_states_mass_mₑ": 1.2, "effective_density_of_conduction_states_at_300_K_per_cm3": 3.3e+19, "conduction_bottom_at": "Γ", "distance_to_the_next_conduction_band_eV": 0.22, "hole_mass_mₑ": 1.4, "hole_masses_by_direction_mₑ": {"along c": 0.83, "along a": 1.2, "along b": 8.1}, "hole_density_of_states_mass_mₑ": 3.7, "effective_density_of_valence_states_at_300_K_per_cm3": 1.8e+20, "valence_top_at": "zone-boundary point k = (0.5, 0, 0)", "distance_to_the_next_valence_band_eV": 0.0}, "structure": {"origin_choice": 2, "cell": {"a": 5.157, "b": 7.053, "c": 5.201}, "sites": [["Ca", "4e", 0.25, 0.5008, 0.2491], ["Pt", "2a", 0.25, 0.25, 0.7584], ["H", "4e", 0.25, 0.0174, 0.719], ["H", "4f", 0.4991, 0.25, 0.9919]], "relaxed_in": "r²SCAN", "starting_structure": "a calculated one from the Alexandria database"}, "ground_state": {"method": "r²SCAN", "program": "dft", "energy_above_hull_meV_per_atom": 16, "magnetic_order": "none"}, "notes_on_the_results": {"notes": ["Two bands meet at the valence top, to within 5 meV.", "HSE06 puts the conduction bottom near k = (0.36, 0, 0.5), so the electrons' masses may differ from these."]}, "run_times": {"this_property": ["r²SCAN single point with band energies, 2 runs (14 atoms, 72 k-points): 8 s (bands at 1 k-point) and 28 s (bands at 60 k-points) on 4 vCPUs (Intel Xeon).", "r²SCAN single point with band energies, 5 runs (14 atoms, 72 k-points): from 5 s to 9 s (both of those: bands at 320 k-points) on 16 vCPUs, summing to 36 s.", "BoltzTraP2, band interpolation and Boltzmann transport (14 atoms, 4 bands, 709 irreducible k-points): 31 s on 4 vCPUs (Intel Xeon).", "Together these used 14 vCPU-minutes."]}}